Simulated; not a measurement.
{"property": "XPS core-level shifts at a defect", "host": "α-quartz SiO₂", "formula": "SiO2", "space_group": "P3_221", "defect": "Ge on a site of Si next to Sn on a site of Si", "symbol": "Ge_Si–Sn_Si(0)", "charge": 0, "series": ["Core-level shifts of Ge in α-quartz SiO₂", "Core-level shifts of Sn in α-quartz SiO₂", "Core-level shifts of the host's atoms around a guest on a site of Si next to Sn on a site of Si in α-quartz SiO₂"], "method": "Every value is calculated by DFT, and not measured, in the plane-wave PAW program VASP 6.6.1. The cell has 144 sites, on a lattice from r²SCAN in our DFT code, with one mean-value k-point, a cutoff of 410 eV, a finer grid for the density than usual and the PAW files Ge_d_GW, O, Si_GW and Sn_d. The start is the lowest state of this charge in an earlier search of many sites, shapes and spins, in r²SCAN and HSE06. Its relaxation is in the meta-GGA r²SCAN, as a closed shell. That state's bonds, charges and core levels are used to choose at most three atoms, within 5.5 Å of the defect. On that structure, r²SCAN, the screened hybrid HSE06 and the GGA PBEsol give each one's binding energy as the difference of two total energies (ΔSCF), without and with a whole core hole. Its electron leaves the cell, the valence electrons relax, and the atoms and the other core electrons are held. The hole has no spin, and there is no spin–orbit coupling. Such an energy holds a constant of the PAW file, so only its shift is given, from a reference in the same supercell. Our own code aligns each cell with the perfect one by its far atoms' core levels, and takes out the potential of a charged defect's images, as Kumagai and Oba's point charges (Phys. Rev. B 89, 195205) in the crystal's calculated static permittivity. Bader charges are from critic2, with the smooth valence density summed in the whole density's basins, so they can differ from all-electron ones. The warm-ups start from neutral atoms' density, which in a charged cell draws a harmless warning from VASP's mixer (BRMIX).", "definitions": "A positive shift is to a higher binding energy. It's that between two peaks of one sample, with one Fermi level, in the limit of few defects. A defect that moves the Fermi level also moves all the peaks together, which isn't counted. A charged defect's own potential is counted, with no screening by free carriers or by a nearby defect of the other sign. The initial-state part is from the Kohn–Sham core level in the ground state, and the screening part is the rest, which is negative where the electrons screen the hole better than at the reference. The final state is the one that an SCF with a closed shell reached, and there are no satellites, widths or intensities. Few atoms lie beside a dilute defect, so a shift doesn't show that its peak could be seen. A small v is a vacancy.", "lab_check": "This method missed its lab check, whose mark was a mean miss of 25%. On 36 shifts of a host's atom with one or two known bonds changed, r²SCAN's mean miss was 0.63 eV, or 56% of the measured shifts' mean size (59% in HSE06 and 52% in PBEsol). Of the 34 that were measured at 0.3 eV or more, it gave 33 the right sign and 1 almost no shift, but it gave the smaller shift of Si–H in silicon the wrong sign. All are lines of O, C, Si, Ge or As, so no metal's line was checked, and none was measured at a lone defect in a bulk crystal. They are of the same bond at a surface, at an interface or in a film, where its strain, screening and charge differ. Our shift was too large in 13 of the 14 where our defect was charged (mostly O–H), and too small in 15 of the 22 where it was neutral. On 6 shifts between two forms of a guest, mostly in heavily doped or implanted samples, r²SCAN's mean miss was 2.55 eV (89%), with every sign right. Most of that miss is from two shifts in SiO₂ between forms of opposite charge, which it made about 2.5 times too large.", "known_error": "In our tests in r²SCAN, a cell about twice as large moved 35 shifts at 16 charged defects by a mean 0.02 eV (1.5% of their mean size) and at most 0.08, and 12 shifts at 6 neutral ones by a mean 0.04 eV (6%) and at most 0.15, at a deep defect in silicon. A cutoff of 600 eV with harder PAW files for the light elements moved 20 shifts by a mean 0.01 eV (0.7%). Like atoms' core levels in the perfect cells differ by up to 0.04 eV, and mostly by under 0.01, so a shift of under 0.1 eV means little. Searching 61 defects again, with three times the random moves, found a lower state at 7 of their 183 stable charges (4%).", "lines": [{"line": "Ge 2p", "atom": "Ge1", "which": "the defect's own Ge", "neighbours_in_r²SCAN": "4 O at 1.73 to 1.74 Å", "Bader_charge_in_r²SCAN_e": 2.55, "against": "the line of Ge_Si(0) in the same crystal", "shift_eV": {"r²SCAN": -0.2, "HSE06": -0.2, "PBEsol": -0.19}, "agreement_between_methods": "The three methods agree on the sign. They span 0.01 eV, or 5% of their mean size.", "parts_in_r²SCAN_eV": {"initial_state": -0.12, "screening": -0.08}, "alignment_and_images_included_in_r²SCAN_eV": 0.08, "reference_sites_in_r²SCAN": [{"neighbours": "4 O at 1.73 to 1.74 Å", "Bader_charge_e": 2.58}]}, {"line": "Sn 3d", "atom": "Sn2", "which": "the defect's own Sn", "neighbours_in_r²SCAN": "4 O at 1.91 to 1.92 Å", "Bader_charge_in_r²SCAN_e": 2.53, "against": "the line of Sn_Si(0) in the same crystal", "shift_eV": {"r²SCAN": -0.05, "HSE06": -0.05, "PBEsol": -0.05}, "agreement_between_methods": "The three methods agree that it's within 0.1 eV of zero. They span 0.00 eV.", "parts_in_r²SCAN_eV": {"initial_state": -0.01, "screening": -0.04}, "alignment_and_images_included_in_r²SCAN_eV": -0.02, "reference_sites_in_r²SCAN": [{"neighbours": "4 O at 1.91 to 1.92 Å", "Bader_charge_e": 2.55}]}, {"line": "O 1s", "atom": "O5", "which": "the O whose bonds the defect changes most, or one of several such, which is on or near a site of its own, 1.7 Å from the nearest part of the defect", "neighbours_in_r²SCAN": "1 Ge at 1.74 Å and 1 Sn at 1.92 Å", "Bader_charge_in_r²SCAN_e": -1.25, "against": "the line of O in the perfect crystal", "shift_eV": {"r²SCAN": -0.64, "HSE06": -0.59, "PBEsol": -0.59}, "agreement_between_methods": "The three methods agree on the sign. They span 0.05 eV, or 8% of their mean size.", "parts_in_r²SCAN_eV": {"initial_state": 0.33, "screening": -0.97}, "alignment_and_images_included_in_r²SCAN_eV": 0.07, "reference_sites_in_r²SCAN": [{"neighbours": "2 Si at 1.61 to 1.62 Å", "Bader_charge_e": -1.63}]}], "structure_in_r²SCAN": {"shape": "One Ge lies on a 4-fold site of Si, with 4 O at 1.73 to 1.74 Å. One Sn lies on a 4-fold site of Si, with 4 O at 1.91 to 1.92 Å. Those two atoms are 3.26 Å apart.", "largest_force_eV_per_Å": 0.02, "triplet_above_the_closed_shell_at_this_structure_and_k_point_eV": 5.36, "nearest_and_most_shifted_atoms": {"columns": "atom, x, y and z (Å from the defect's middle), Bader charge (e), and initial-state shift (eV; Ge 2p, O 1s, Si 2p and Sn 3d) from its own site in the perfect crystal, or for one of the defect's own atoms from its reference", "rows": ["Ge1 -0.470 1.241 0.946 +2.55 -0.12", "Sn2 0.470 -1.241 -0.946 +2.53 -0.01", "O3 -1.035 2.770 0.355 -1.45 +0.22", "O4 1.196 1.326 1.429 -1.46 +0.29", "O5 -0.724 0.158 -0.389 -1.25 +0.33", "O6 -1.362 0.648 2.315 -1.46 +0.20", "O7 -0.677 -2.644 -1.557 -1.44 +0.02", "O8 1.632 -0.670 -2.366 -1.44 +0.01", "O9 1.605 -1.803 0.502 -1.44 +0.05", "Si10 -1.961 3.141 -0.933 +3.25 -0.01", "Si11 -2.907 0.841 2.754 +3.25 -0.10", "Si12 2.077 0.773 2.681 +3.25 +0.00", "Si13 -0.491 -3.672 -2.787 +3.25 -0.13", "Si14 2.100 0.801 -2.824 +3.25 -0.16", "Si15 2.094 -3.270 0.954 +3.25 -0.14", "O16 -3.794 1.322 1.488 -1.63 +0.06", "O17 1.045 -3.711 -3.291 -1.63 +0.11"]}, "references": {"Ge_Si(0)": "One Ge lies on a 4-fold site of Si, with 4 O at 1.73 to 1.74 Å.", "Sn_Si(0)": "One Sn lies on a 4-fold site of Si, with 4 O at 1.91 to 1.92 Å."}, "primitive_cell_Å": ["4.9192 0.0000 0.0000", "-2.4596 4.2602 0.0000", "0.0000 0.0000 5.4160"], "supercell_matrix": [[-2, 1, 0], [-2, -3, 0], [2, 1, 2]], "nearest_image_Å": 13}, "run_times": ["r²SCAN relaxation in VASP, with core levels and a triplet's single point, 3 runs (144 atoms): 885 to 1,514 s each on 16 vCPUs (AMD EPYC, Intel Xeon).", "r²SCAN relaxation of the perfect cell in VASP, with core levels (144 atoms): 308 s on 16 vCPUs (AMD EPYC).", "r²SCAN single point in VASP, and its Bader charges in critic2, 4 runs (144 atoms): 343 to 444 s each on 16 vCPUs (AMD EPYC, Intel Xeon).", "r²SCAN single points without a core hole and with each, in VASP, from a semilocal warm-up, 4 runs (144 atoms): 367 to 563 s each on 16 vCPUs (AMD EPYC).", "HSE06 single point without a core hole, in VASP, from a semilocal warm-up, 4 runs (144 atoms): 564 to 761 s each on 16 vCPUs (AMD EPYC, Intel Xeon).", "HSE06 single point with a core hole, in VASP, from a semilocal warm-up, 6 runs (144 atoms): 607 to 1,035 s each on 16 vCPUs (AMD EPYC).", "PBEsol single points without a core hole and with each, in VASP, from a semilocal warm-up, 4 runs (144 atoms): 124 to 379 s each on 16 vCPUs (AMD EPYC).", "PBEsol single point without a core hole, in VASP, from a semilocal warm-up (144 atoms): 79 s on 16 vCPUs (Intel Xeon)."]}